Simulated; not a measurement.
{"film": "amorphous InGaZnO₄ of low density (5.24 g/cm³)", "defect": "two H in an oxygen vacancy", "method": "Plane-wave PAW DFT in VASP 6.6.1, with the potentials In_d, Ga_d_GW, Zn, O and H, at 450 eV, in a periodic amorphous cell of about 72 metal atoms, made self-consistent at the one k-point (¼, ¼, ¼). Each run begins with a rough one in PBEsol, which in a charged cell gives a BRMIX warning, as it starts from neutral atoms. Every run is a single point at a structure that r²SCAN relaxed in our DFT code, in a cell that a learned potential had quenched. A defect's structure is a minimum from a search about one site. It needn't be the lowest there, nor its charge the stable one. The cell has one defect for about 100 O, and a uniform background cancels any charge. Its O are matched to the perfect film's by the least movement, which also names any vacant site, and a distance from the defect is from the nearest of that site and its H. r²SCAN and LAK are meta-GGAs, and HSE06 is a screened hybrid. A quadrupole coupling, as NMR sees it, is C_Q = eQV_zz/h, where V_zz is the largest principal value in size of the electric field gradient at the nucleus, with the atoms at rest and no spin. η is that tensor's asymmetry, from 0 to 1, and near 1 the sign of C_Q means little. Q is 2.85783 for ²H, −25.58 for ¹⁷O, 772 for ¹¹⁵In, 107 for ⁷¹Ga and 122 for ⁶⁷Zn, in mb (Pyykkö, Mol. Phys. 116, 1328, 2018), the last good to 8%. The cores are frozen, so their polarisation is left out. The atoms described are any H, any hydroxyl's O, the nearest metal to any H on metal and, where electrons are trapped, the nearby metal or pair of metals whose spheres gain most s electrons in r²SCAN. Beside an H, those must also match the metals that hold the electrons in our DFT code. If that leaves no O or no metal, the most changed one is added, which is that within 4 Å whose 1s level the defect moves most, up or down. In, Ga and Zn count as bonded to O within 2.65, 2.35 and 2.5 Å, and to H within 2.45, 2.2 and 2.25, and H to O within 1.3.", "film's_making": "The film is modelled by 8 cubic, periodic and stoichiometric cells of 168 atoms, with no surface and no hydrogen of their own. A learned potential cooled each from a melt, at 10 K/ps from 1,900 to 700 K, in a swollen box that it then released, which left it less dense, with wider voids. r²SCAN relaxed the cells to zero pressure, though a cube keeps a shear stress of about 1 GPa, and aged them: it put a vacancy (neutral, and +2) or a proton at each O, or a hydride beside each metal atom, relaxed, undid that and relaxed again, and kept any form that was over 0.04 eV lower with no O–O or metal–metal bond. A wider search can still find lower ones. A sputtered or ALD film isn't made so, and its structure may differ.", "known_errors": "Against PySCF's r²SCAN with all electrons in 11 small molecules, the gradients at In, Ga and Zn were on average 10 to 12% too small with the usual potentials, and 2 to 4% with semicore ones, which free the next s and p shells. With either they were about 4% too small at O, and 3% too large at H. In four cells of amorphous InGaZnO₄, semicore potentials raised In's by 10%, Ga's by 9% and Zn's by 4%. No value here is corrected for that. In five defects' cells with the usual potentials, a cutoff of 600 eV or four k-points moved an element's in r²SCAN by under 1% on average. No larger cell was tried, and no second code has repeated a film.", "lab_check": "Against seven measured couplings of Zn, Ga and O in crystalline oxides and hydroxides, r²SCAN's median miss was 20%, which misses our bar of 15%, LAK's 20% and HSE06's 18%. r²SCAN's were 20 to 26% too small at three Ga, 43% at the one Zn, and up to 17% too large at three O. With semicore potentials, which we tried afterwards, its median miss was 18%. We found none at In or H, or in a film.", "series": "Quadrupole couplings: pairs of H in oxygen vacancies in amorphous InGaZnO₄ of low density (5.24 g/cm³)", "cell": {"name": "cell 1, site 110, from a later search", "atoms_with_no_defect": "In24 Ga24 Zn24 O96", "side_Å": 13.43, "film's_density_g/cm³": 5.24}, "charge": "0", "hydrogen_is": "two H on metals", "metals_about_the_vacant_site_in_the_perfect_film": "InGaZn", "atoms_within_4_Å_of_the_defect_or_described_below,_by_their_numbers_in_this_cell,_xyz_in_Å": "the vacant site: 0.00 0.29 0.05; H 167: 0.00 0.00 0.00; H 168: 1.13 1.74 -3.34; Ga 29: 0.97 -0.52 1.22; Zn 69: 2.75 2.06 -3.84; Zn 63: -1.06 -0.79 -1.25; In 21: -0.37 1.35 -4.33; O 107: 0.10 1.24 2.43; In 14: 0.06 2.75 0.98; O 149: 2.02 -1.89 0.43; O 143: -2.80 -0.39 -0.43; O 118: 0.26 4.33 -4.28; O 142: 0.11 -2.25 -1.82; O 164: 3.25 3.63 -2.74; O 126: 2.45 0.62 1.63; O 120: -1.42 2.83 -0.37; O 147: -1.24 0.00 -2.99; O 138: 0.21 -1.46 2.57; O 82: 3.79 0.48 -3.89; Zn 71: -2.74 1.56 0.25; O 112: 2.75 2.88 -5.63; O 125: 0.24 -0.47 -5.31; O 100: 1.75 3.13 -0.19; O 123: -0.60 2.38 -6.13; Ga 28: 1.65 4.34 -5.48; O 72: -2.70 0.94 2.07; Zn 66: 2.09 4.52 -1.53; Ga 34: 1.71 -2.83 -1.11; O 134: -2.22 2.63 -3.97; In 16: -1.25 -0.21 3.41; In 2: 3.44 1.82 0.12; In 12: -0.01 -2.01 -3.92; Ga 31: 1.76 1.84 3.24; O 155: 3.87 0.10 -0.88", "about_this_form": ["The film doesn't go back once this defect is undone, so its changes include a lasting rearrangement."], "nuclei": [{"nucleus": "²H of atom 167", "is": "an H on metal", "neighbours_(and_how_many_O_each_metal_has)": "Ga at 1.64 Å (4 O), Zn at 1.82 Å (3 O); nearest O at 2.73 and 2.80 Å", "C_Q_MHz": {"r²SCAN": 0.07, "LAK": 0.073, "HSE06": 0.072}, "η": {"r²SCAN": 0.24, "LAK": 0.24, "HSE06": 0.25}}, {"nucleus": "²H of atom 168", "is": "an H on metal", "neighbours_(and_how_many_O_each_metal_has)": "Zn at 1.72 Å (3 O), In at 1.84 Å (4 O); nearest O at 2.89 and 2.90 Å", "C_Q_MHz": {"r²SCAN": 0.064, "LAK": 0.066, "HSE06": 0.066}, "η": {"r²SCAN": 0.3, "LAK": 0.29, "HSE06": 0.3}}, {"nucleus": "¹⁷O of atom 100", "is": "the most changed O within 4 Å", "neighbours_(and_how_many_O_each_metal_has)": "Zn at 1.96 Å (4 O), In at 2.09 Å (4 O), In at 2.15 Å (5 O), Zn at 2.26 Å (4 O)", "from_the_defect_Å": 3.34, "in_the_perfect_film": "Zn at 2.01 Å (4 O), In at 2.03 Å (4 O), Zn at 2.05 Å (4 O), In at 2.25 Å (5 O)", "moved_from_there_Å": 0.42, "in_the_perfect_film_in_r²SCAN": {"C_Q_MHz": -3.23, "η": 0.69}, "C_Q_MHz": {"r²SCAN": 4.27, "LAK": 3.99, "HSE06": 4.42}, "η": {"r²SCAN": 0.12, "LAK": 0.09, "HSE06": 0.15}}, {"nucleus": "⁷¹Ga of atom 29", "is": "the nearest metal to an H on metal", "neighbours": "O at 1.82, 1.90, 1.91 and 2.31 Å; H at 1.64 Å; nearest metal In at 3.02 Å", "from_the_defect_Å": 1.64, "in_the_perfect_film": "O at 1.81, 1.82, 1.86 and 1.89 Å; nearest metal In at 2.90 Å", "moved_from_there_Å": 0.16, "in_the_perfect_film_in_r²SCAN": {"C_Q_MHz": 14.0, "η": 0.82}, "C_Q_MHz": {"r²SCAN": -12.2, "LAK": -12.3, "HSE06": -12.5}, "η": {"r²SCAN": 0.59, "LAK": 0.62, "HSE06": 0.59}}, {"nucleus": "⁶⁷Zn of atom 69", "is": "the nearest metal to an H on metal", "neighbours": "O at 1.90, 1.97 and 1.98 Å; H at 1.72 Å; nearest metal Ga at 3.01 Å", "from_the_defect_Å": 1.72, "in_the_perfect_film": "O at 1.85, 1.89 and 1.91 Å; nearest metal Ga at 3.10 Å", "moved_from_there_Å": 0.48, "in_the_perfect_film_in_r²SCAN": {"C_Q_MHz": 52.5, "η": 0.17}, "C_Q_MHz": {"r²SCAN": -15.3, "LAK": -15.4, "HSE06": -15.7}, "η": {"r²SCAN": 0.45, "LAK": 0.42, "HSE06": 0.44}}], "other_atoms_within_4_Å": {"columns": "the atom (and its neighbours), its distance from the defect in Å, C_Q in MHz in the perfect film in r²SCAN, the same here in r²SCAN, LAK and HSE06, and η here in r²SCAN", "rows": ["Zn 63 (3 O and 1 H, was 4 O) 1.82 25.3 28.3 28.6 29.0 0.48", "In 21 (4 O and 1 H, was 5 O) 1.84 -239 -174 -172 -183 0.52", "O 107 (In2Ga2, was In2Ga) 2.57 5.34 3.92 3.69 4.11 0.58", "In 14 (4 O) 2.64 272 419 412 445 0.47", "O 149 (InGa2) 2.80 5.13 5.48 5.09 5.69 0.51", "O 143 (InZn3) 2.86 2.63 2.85 2.67 2.97 0.62", "O 118 (InGaZn) 2.89 4.18 -4.20 -4.05 -4.28 0.81", "O 142 (InGaZn) 2.90 5.52 5.41 4.95 5.59 0.27", "O 164 (GaZn2, was InZn2) 2.90 4.54 4.00 3.63 4.17 0.22", "O 126 (In2Ga2, was In2Ga) 2.93 -2.93 2.45 2.33 2.54 0.90", "O 120 (In2Zn) 2.94 -5.28 -5.98 -5.52 -6.34 0.93", "O 147 (In2Zn2) 2.96 -3.23 3.44 3.21 3.57 0.69", "O 138 (InGaZn) 2.97 4.75 4.69 4.33 4.87 0.49", "O 82 (Ga2Zn) 2.99 4.66 5.02 4.54 5.25 0.48", "Zn 71 (4 O) 3.02 30.6 26.7 27.2 27.3 0.62", "O 112 (GaZn2) 3.03 3.87 4.22 3.94 4.37 0.68", "O 125 (In2Ga) 3.09 4.71 5.34 4.85 5.61 0.39", "O 123 (In2Ga) 3.35 4.47 4.50 4.19 4.73 0.59", "Ga 28 (4 O) 3.41 22.8 21.2 21.4 22.1 0.63", "O 72 (In3Zn) 3.43 3.68 3.17 3.06 3.23 0.66", "Zn 66 (4 O) 3.45 36.0 28.7 29.4 29.5 0.70", "Ga 34 (4 O) 3.49 -10.8 6.6 6.7 6.9 0.43", "O 134 (In3Zn) 3.53 2.05 -2.40 -2.27 -2.46 0.79", "In 16 (6 O) 3.63 186 194 191 204 0.52", "In 2 (5 O) 3.77 227 -354 -348 -379 0.28", "In 12 (5 O) 3.96 213 252 246 263 0.26", "Ga 31 (5 O, was 4 O) 3.96 -22.0 -22.8 -22.9 -23.8 0.98", "O 155 (In2Ga) 3.97 5.05 6.02 5.51 6.28 0.82"]}, "run_times": ["r²SCAN ground state, with core levels and field gradients, in VASP, 2 runs (168 to 169 atoms): 474 to 1,159 s each on 16 vCPUs (AMD EPYC, Intel Xeon).", "LAK ground state, with core levels and field gradients, in VASP (169 atoms): 1,783 s on 16 vCPUs (Intel Xeon).", "HSE06 ground state, with core levels and field gradients, in VASP (169 atoms): 3,238 s on 16 vCPUs (Intel Xeon)."]}